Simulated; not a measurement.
{"formula": "LaNiGa2", "space_group": "R-3m", "property": "plasma frequency and Fermi velocity", "method": {"name": "r²SCAN", "program": "The DFT code and BoltzTraP2 26.3.1", "known_error": "In our tests on 28 metals, its plasma frequencies missed the measured ones by 13% in the median and were mostly too high, most of all in the magnets Fe and FeSn, at 1.7 and 2.6 times the measured."}, "notes": ["BoltzTraP2 interpolated the bands from 264 irreducible k-points. The sums over the Fermi surface are at 300 K, without spin–orbit coupling. The plasma frequency is Drude's, unscreened. All electrons are taken to have one mean free path λ, which isn't calculated. Correlations that make electrons heavier are left out."], "values": {"plasma_frequency_eV": 4.06, "rms_fermi_velocity_1e5_m_per_s": 4.65, "resistivity_times_mean_free_path_1e-16_ohm_m2": 15.0, "lowest_plasma_frequency_eV": 2.59, "highest_plasma_frequency_eV": 4.62, "resistivity_times_mean_free_path_along_best_axis_1e-16_ohm_m2": 12.2, "resistivity_times_mean_free_path_along_worst_axis_1e-16_ohm_m2": 28.7}, "structure": {"cell": {"a": 4.105, "c": 16.453}, "sites": [["La", "3a", 0, 0, 0], ["Ni", "3b", 0, 0, 0.5], ["Ga", "6c", 0, 0, 0.2061]], "relaxed_in": "r²SCAN", "starting_structure": "a calculated one from the Alexandria database"}, "ground_state": {"method": "r²SCAN", "program": "dft", "energy_above_hull_meV_per_atom": 61, "magnetic_order": "none"}, "notes_on_the_results": {"notes": ["The plasma frequency is 4.62 eV in the ab plane and 2.59 along c, with a root mean square of 4.06. On their own k-mesh, these sums have 0.58 states per eV and atom at the Fermi level.", "The resistivity times λ is 12.2 × 10⁻¹⁶ Ω m² in the ab plane and 28.7 along c, with a harmonic mean of 15.0.", "The remaining notes are on the crystal's structure and ground state.", "The crystal lies 61 meV per atom above another structure of this formula, one from the Materials Project in space group Cmmm."]}, "run_times": {"this_property": ["r²SCAN single point with band energies, 3 runs (4 atoms, 675 k-points): from 10 s (bands at 133 k-points) to 20 s (bands at 264 k-points) on 4 vCPUs (Intel Xeon), summing to 48 s.", "BoltzTraP2, band interpolation and Boltzmann transport, 2 runs (4 atoms, 4 bands): 7 s (133 irreducible k-points) and 7 s (264 irreducible k-points) on 4 vCPUs (AMD EPYC).", "Together these used 4.1 vCPU-minutes."]}}